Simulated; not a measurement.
{"material": "amorphous Al₀.₇Er₀.₃O₁.₅ on GaAs", "family": "amorphous insulators on silicon, germanium and other cubic channels", "design": {"channel": "GaAs", "host": "Al", "guest": "Er", "share": 0.3, "nitrogen": 0}, "what": "one periodic stack of amorphous Al₀.₇Er₀.₃O₁.₅ and GaAs(001), with two interfaces", "formula": "Al42Er18Ga48As40O102", "method": "A stack is periodic, with two abrupt interfaces on GaAs(001), and has no native oxide, interlayer, hydrogen or fixed charge. Both of the channel's faces end in Ga. The insulator has just enough extra anions to take the electrons of the faces' cut bonds. The insulator was melted and quenched between the faces by the learned potential PET-MAD, with every mass set to 25 u, under restraints that keep the channel whole, its back bonds free of anions, the anions apart and the film unpolarised. Then r²SCAN relaxed it for up to about eight steps at one k-point, with the channel's inner planes held, and lined up the two sides by the potentials at their atoms. The insulator's edges are medians over 6 cells of the glass alone, which PET-MAD quenched and r²SCAN relaxed. They are from PBE0 with 1/ε∞ of exact exchange, in one snapshot of PET-MAD's zero-point and 300 K vibrations. The channel's edges are HSE06's at r²SCAN's lattice, with the valence edge raised as spin–orbit coupling raises r²SCAN's. The code is our DFT code, but for the channel's lattice and spin–orbit shift and the glass's ε∞, which are VASP's.", "check_against_measurements": {"summary": "This method failed its check, against internal photoemission from one group on 12 channels and photoemission from seven groups on silicon. Between channels, a change in the insulator's conduction edge over the channel's valence edge was 0.68 eV off (root mean square), where 0.5 was allowed and predicting no change gives 0.70. A change of insulator was 0.69 eV off for electrons, against 0.64, and 0.87 for holes, against 0.92. Without silica, both were about twice as far off as predicting no change. Against internal photoemission, the conduction edges of insulators other than silica lay 0.5 eV too low on silicon, on average, and 0.5 eV too high on germanium. Barriers for holes were 0.7 eV too high on average, and Al₂O₃'s and HfO₂'s on silicon 0.9 to 2.3 eV too high. Nine of the alloy channels weren't compared, SiGe among them. The channel's gap, which the barrier for electrons subtracts, is unchecked, as are the density, the permittivity and the bonds.", "properties": {}}, "known_limit": "Where our DFT code holds a lanthanide's 4f shell in the core, it uses pslibrary's PAW files with an added f projector. That projector was set by agreement with VASP, so a repeat in VASP isn't wholly independent.", "caveats": ["The potential feels no long-range field, and it sets where the ions near the interface end up, and so the interface's dipole. Melting eight pairs again in r²SCAN moved their mean barriers by up to 0.7 eV, and the standard errors leave that out.", "A stack has a gap if r²SCAN gives it over 0.3 eV at its one k-point. The others are averaged in, and the mean is unsound if they are the majority.", "The learned potential treated Er as Y. DFT has Er with its 4f shell in the core, so the edges leave out any 4f levels.", "By our own rule, a cell is partly crystallised if its cations' strongest Bragg peak is over half a perfect crystal's. Glassy ones have 0.15 to 0.4 of it, and some lie between.", "The hybrid's gaps of these glasses can miss those of real films by about 2 eV either way. Silica's is 9.9 eV against a measured 8.9 (Afanas'ev and Stesmans, 2000)."], "against_photoemission": "This very pair wasn't compared. In the check's Al₂O₃ on GaAs, the insulator's conduction edge over the channel's valence edge is 0.12 eV below one group's measured value, and the barrier for holes is 1.19 eV above what follows from that group's gap of the insulator. This design may miss by another amount.", "this_stack": {"electron_barrier_ev": 2.493, "hole_barrier_ev": 2.9, "r2scan_gap_at_one_k_point_ev": 1.564}, "mean_of_all_stacks": {"electron_barrier_ev": 2.06, "hole_barrier_ev": 3.333, "percent_with_a_gap": 100.0}, "partly_crystallised": false, "strongest_bragg_peak_of_the_cations": 0.209, "mean_atom_of_the_channel_faces": {"bonds_to_insulator_anions": 1.875, "bonds_to_insulator_cations": 0.125, "bonds_along_the_face": 0.0, "share_with_under_four_bonds": 0.125}, "largest_force_left_ev_angstrom": 0.036, "quench_ps": 13.8, "structure_from_learned_potential": {"lattice_angstrom": [[11.336, 0.0, 0.0], [0.0, 11.336, 0.0], [0.0, 0.0, 32.809]], "sites_fractional": [["Ga", 0.9912, 0.0057, 0.4375], ["Ga", 0.2943, 0.3105, 0.4324], ["Ga", 0.9802, 0.4889, 0.4254], ["Ga", 0.3064, 0.7894, 0.4385], ["Ga", 0.4959, 0.0175, 0.4308], ["Ga", 0.7026, 0.2409, 0.4335], ["Ga", 0.5138, 0.5235, 0.4237], ["Ga", 0.7094, 0.7456, 0.4354], ["As", 0.1343, 0.3875, 0.3888], ["As", 0.3759, 0.1473, 0.3888], ["As", 0.1328, 0.8809, 0.397], ["As", 0.3807, 0.6476, 0.3861], ["As", 0.6243, 0.3811, 0.3854], ["As", 0.8713, 0.138, 0.3939], ["As", 0.6208, 0.8858, 0.3887], ["As", 0.8665, 0.6405, 0.3926], ["Ga", 0.0008, 0.2514, 0.3474], ["Ga", 0.2495, 0.005, 0.3486], ["Ga", 0.0071, 0.7577, 0.3491], ["Ga", 0.2553, 0.5118, 0.345], ["Ga", 0.5024, 0.2536, 0.3432], ["Ga", 0.7572, 0.0076, 0.3477], ["Ga", 0.5077, 0.7604, 0.3431], ["Ga", 0.7569, 0.5063, 0.3454], ["As", 0.125, 0.125, 0.3023], ["As", 0.375, 0.375, 0.3023], ["As", 0.125, 0.625, 0.3023], ["As", 0.375, 0.875, 0.3023], ["As", 0.625, 0.125, 0.3023], ["As", 0.875, 0.375, 0.3023], ["As", 0.625, 0.625, 0.3023], ["As", 0.875, 0.875, 0.3023], ["Ga", 0.0, 0.0, 0.2591], ["Ga", 0.25, 0.25, 0.2591], ["Ga", 0.0, 0.5, 0.2591], ["Ga", 0.25, 0.75, 0.2591], ["Ga", 0.5, 0.0, 0.2591], ["Ga", 0.75, 0.25, 0.2591], ["Ga", 0.5, 0.5, 0.2591], ["Ga", 0.75, 0.75, 0.2591], ["As", 0.125, 0.375, 0.216], ["As", 0.375, 0.125, 0.216], ["As", 0.125, 0.875, 0.216], ["As", 0.375, 0.625, 0.216], ["As", 0.625, 0.375, 0.216], ["As", 0.875, 0.125, 0.216], ["As", 0.625, 0.875, 0.216], ["As", 0.875, 0.625, 0.216], ["Ga", 0.0, 0.25, 0.1728], ["Ga", 0.25, 0.0, 0.1728], ["Ga", 0.0, 0.75, 0.1728], ["Ga", 0.25, 0.5, 0.1728], ["Ga", 0.5, 0.25, 0.1728], ["Ga", 0.75, 0.0, 0.1728], ["Ga", 0.5, 0.75, 0.1728], ["Ga", 0.75, 0.5, 0.1728], ["As", 0.125, 0.125, 0.1296], ["As", 0.375, 0.375, 0.1296], ["As", 0.125, 0.625, 0.1296], ["As", 0.375, 0.875, 0.1296], ["As", 0.625, 0.125, 0.1296], ["As", 0.875, 0.375, 0.1296], ["As", 0.625, 0.625, 0.1296], ["As", 0.875, 0.875, 0.1296], ["Ga", 0.0001, 0.0029, 0.0863], ["Ga", 0.2516, 0.256, 0.0853], ["Ga", 0.0007, 0.5057, 0.087], ["Ga", 0.2399, 0.7623, 0.0859], ["Ga", 0.4933, 0.0, 0.0857], ["Ga", 0.7522, 0.2507, 0.0879], ["Ga", 0.5045, 0.4966, 0.0868], ["Ga", 0.7483, 0.7485, 0.0867], ["As", 0.1367, 0.3969, 0.0438], ["As", 0.381, 0.1345, 0.0405], ["As", 0.1224, 0.893, 0.0366], ["As", 0.3712, 0.6323, 0.048], ["As", 0.6525, 0.3884, 0.0434], ["As", 0.8794, 0.1323, 0.0447], ["As", 0.6203, 0.873, 0.043], ["As", 0.8781, 0.6296, 0.0432], ["Ga", 0.008, 0.2686, 0.0066], ["Ga", 0.2217, 0.0572, 0.9965], ["Ga", 0.9541, 0.7946, 0.0022], ["Ga", 0.2624, 0.527, 0.9979], ["Ga", 0.5484, 0.2392, 0.0076], ["Ga", 0.7473, 0.0076, 0.0048], ["Ga", 0.5308, 0.7033, 0.0083], ["Ga", 0.811, 0.4792, 0.9932], ["Al", 0.8349, 0.862, 0.5063], ["O", 0.1898, 0.034, 0.6252], ["Er", 0.4524, 0.7023, 0.7635], ["O", 0.2629, 0.4604, 0.5277], ["O", 0.92, 0.3664, 0.9735], ["O", 0.1468, 0.9268, 0.7484], ["Al", 0.2303, 0.307, 0.5279], ["O", 0.2793, 0.1804, 0.8793], ["Al", 0.3431, 0.759, 0.5319], ["O", 0.3748, 0.9318, 0.4595], ["O", 0.2561, 0.2435, 0.4797], ["Al", 0.9852, 0.2181, 0.8092], ["Er", 0.0422, 0.761, 0.7706], ["O", 0.3933, 0.44, 0.4534], ["O", 0.6851, 0.8326, 0.8284], ["O", 0.7951, 0.9822, 0.5392], ["O", 0.9677, 0.7208, 0.9528], ["Al", 0.0174, 0.5064, 0.7053], ["O", 0.4495, 0.7978, 0.818], ["Al", 0.337, 0.0107, 0.6308], ["Er", 0.083, 0.8026, 0.5718], ["Al", 0.7735, 0.4216, 0.6735], ["Al", 0.7594, 0.2404, 0.8543], ["Al", 0.5091, 0.4668, 0.9468], ["Al", 0.7957, 0.9681, 0.593], ["Al", 0.0522, 0.0609, 0.6071], ["Er", 0.9729, 0.0175, 0.8831], ["Al", 0.7117, 0.7132, 0.6087], ["Er", 0.2216, 0.3486, 0.7498], ["O", 0.6074, 0.1167, 0.4564], ["O", 0.7467, 0.7437, 0.6643], ["O", 0.9449, 0.4213, 0.4712], ["Al", 0.6176, 0.1297, 0.7859], ["O", 0.1685, 0.3642, 0.9206], ["O", 0.7209, 0.0188, 0.7661], ["Al", 0.3495, 0.0507, 0.9], ["O", 0.778, 0.2627, 0.6829], ["O", 0.3155, 0.1922, 0.5498], ["O", 0.6883, 0.2524, 0.8077], ["Er", 0.9914, 0.3785, 0.5977], ["O", 0.1695, 0.4735, 0.699], ["O", 0.7146, 0.3186, 0.4832], ["O", 0.6082, 0.2517, 0.5666], ["Al", 0.4821, 0.9155, 0.7008], ["O", 0.8836, 0.909, 0.4593], ["Al", 0.1952, 0.5395, 0.5705], ["O", 0.3549, 0.3257, 0.8087], ["Al", 0.1742, 0.2059, 0.9254], ["O", 0.144, 0.211, 0.8008], ["Al", 0.4103, 0.9493, 0.8088], ["O", 0.8822, 0.8667, 0.7645], ["O", 0.2477, 0.0576, 0.9405], ["O", 0.2383, 0.87, 0.5332], ["O", 0.8921, 0.0284, 0.6943], ["O", 0.3546, 0.5549, 0.6582], ["O", 0.5773, 0.6333, 0.6149], ["O", 0.5019, 0.5557, 0.5232], ["O", 0.8681, 0.6839, 0.6053], ["O", 0.6921, 0.1558, 0.8922], ["O", 0.083, 0.2866, 0.5423], ["O", 0.8212, 0.9229, 0.8954], ["O", 0.9242, 0.4598, 0.666], ["Al", 0.1945, 0.8691, 0.8556], ["Al", 0.0938, 0.6988, 0.9255], ["Al", 0.7292, 0.8555, 0.7794], ["O", 0.4844, 0.5478, 0.8067], ["O", 0.8295, 0.885, 0.9819], ["Er", 0.6042, 0.4651, 0.5747], ["Al", 0.4543, 0.1997, 0.5733], ["O", 0.79, 0.3702, 0.8817], ["Al", 0.5934, 0.1726, 0.9314], ["O", 0.3369, 0.9218, 0.6777], ["O", 0.0145, 0.4133, 0.7501], ["O", 0.8715, 0.2148, 0.5242], ["Al", 0.3703, 0.5305, 0.4971], ["O", 0.3032, 0.231, 0.707], ["O", 0.2973, 0.0622, 0.7976], ["O", 0.6465, 0.1216, 0.9806], ["O", 0.1313, 0.1897, 0.9816], ["O", 0.856, 0.4554, 0.5506], ["Al", 0.72, 0.499, 0.8967], ["O", 0.179, 0.4231, 0.6062], ["Er", 0.7858, 0.7523, 0.9225], ["Al", 0.8855, 0.6193, 0.5553], ["O", 0.5192, 0.2117, 0.7558], ["Al", 0.8498, 0.3629, 0.5066], ["O", 0.5198, 0.0527, 0.5487], ["O", 0.6725, 0.8659, 0.5943], ["O", 0.4071, 0.903, 0.7506], ["O", 0.9832, 0.1045, 0.7704], ["O", 0.3221, 0.681, 0.4847], ["O", 0.7873, 0.5407, 0.9432], ["O", 0.541, 0.3082, 0.9537], ["Al", 0.0124, 0.157, 0.5221], ["Er", 0.6389, 0.9635, 0.8744], ["O", 0.071, 0.047, 0.5538], ["O", 0.5647, 0.5014, 0.899], ["O", 0.5318, 0.0566, 0.6929], ["O", 0.5135, 0.7604, 0.6918], ["O", 0.3554, 0.4678, 0.9539], ["Er", 0.5483, 0.4023, 0.7464], ["O", 0.1192, 0.8327, 0.9003], ["Er", 0.9453, 0.7779, 0.66], ["Al", 0.1559, 0.6087, 0.8412], ["Al", 0.5351, 0.911, 0.5692], ["O", 0.7565, 0.0916, 0.6228], ["O", 0.4199, 0.8988, 0.6051], ["Er", 0.3285, 0.3604, 0.6457], ["O", 0.0493, 0.5863, 0.5641], ["O", 0.4925, 0.0672, 0.9152], ["O", 0.01, 0.6151, 0.8131], ["Al", 0.8723, 0.0179, 0.7461], ["O", 0.7505, 0.6288, 0.8711], ["O", 0.2912, 0.6648, 0.5721], ["Er", 0.2502, 0.045, 0.5077], ["O", 0.0721, 0.089, 0.4774], ["O", 0.7052, 0.4056, 0.6266], ["Er", 0.9768, 0.3786, 0.9034], ["O", 0.7135, 0.638, 0.5512], ["O", 0.8862, 0.1514, 0.8432], ["O", 0.1972, 0.6166, 0.9551], ["O", 0.4978, 0.7892, 0.5362], ["O", 0.6024, 0.6273, 0.4559], ["Al", 0.2389, 0.5018, 0.916], ["O", 0.6544, 0.7432, 0.7512], ["O", 0.9993, 0.6588, 0.7161], ["O", 0.0909, 0.5744, 0.8906], ["O", 0.029, 0.1869, 0.9075], ["O", 0.3747, 0.4949, 0.7394], ["O", 0.5094, 0.3162, 0.6857], ["O", 0.9255, 0.7579, 0.5304], ["O", 0.4442, 0.3596, 0.5958], ["O", 0.3313, 0.9395, 0.8635], ["Al", 0.6047, 0.679, 0.5126], ["O", 0.703, 0.7916, 0.4897], ["Al", 0.2858, 0.1973, 0.8261], ["O", 0.9426, 0.9372, 0.611], ["Al", 0.0279, 0.471, 0.7983], ["Al", 0.3524, 0.4757, 0.8223], ["O", 0.1941, 0.4937, 0.8034], ["O", 0.2691, 0.7161, 0.727], ["O", 0.1121, 0.7621, 0.6335], ["Al", 0.4527, 0.1831, 0.7085], ["O", 0.5687, 0.5749, 0.9806], ["O", 0.0942, 0.9708, 0.8317], ["Er", 0.6212, 0.2289, 0.6373], ["Er", 0.5699, 0.6839, 0.8569], ["Al", 0.8611, 0.1436, 0.6606], ["O", 0.9847, 0.3614, 0.8316], ["O", 0.5328, 0.041, 0.8196], ["Er", 0.6849, 0.1396, 0.52], ["Al", 0.6582, 0.6823, 0.7007], ["O", 0.6806, 0.5192, 0.7075], ["O", 0.98, 0.1902, 0.6272], ["O", 0.3026, 0.545, 0.8682], ["Er", 0.4128, 0.7104, 0.6284], ["O", 0.424, 0.1439, 0.6247], ["Al", 0.1361, 0.0452, 0.785], ["Al", 0.2683, 0.8729, 0.7226], ["O", 0.1942, 0.7485, 0.8226], ["O", 0.6017, 0.8008, 0.9089], ["Al", 0.2839, 0.5753, 0.704]]}, "structure_after_r2scan": {"lattice_angstrom": [[11.336, 0.0, 0.0], [0.0, 11.336, 0.0], [0.0, 0.0, 32.809]], "sites_fractional": [["Ga", 0.9813, 0.9821, 0.4382], ["Ga", 0.2837, 0.2902, 0.4313], ["Ga", 0.9726, 0.4721, 0.4257], ["Ga", 0.3009, 0.7678, 0.4386], ["Ga", 0.4918, 0.0004, 0.4303], ["Ga", 0.6962, 0.2232, 0.4358], ["Ga", 0.5044, 0.5037, 0.4237], ["Ga", 0.7017, 0.7271, 0.4361], ["As", 0.1294, 0.3789, 0.3882], ["As", 0.3736, 0.1346, 0.3883], ["As", 0.129, 0.8684, 0.3968], ["As", 0.3784, 0.6351, 0.3854], ["As", 0.6235, 0.3673, 0.3866], ["As", 0.868, 0.1268, 0.3957], ["As", 0.6199, 0.8731, 0.3892], ["As", 0.863, 0.6294, 0.3938], ["Ga", 0.9955, 0.2452, 0.348], ["Ga", 0.245, 0.9981, 0.3487], ["Ga", 0.0023, 0.7509, 0.3493], ["Ga", 0.2497, 0.5053, 0.3449], ["Ga", 0.4983, 0.248, 0.3435], ["Ga", 0.7535, 0.0022, 0.3482], ["Ga", 0.5031, 0.7546, 0.3434], ["Ga", 0.752, 0.4998, 0.3462], ["As", 0.125, 0.125, 0.3023], ["As", 0.375, 0.375, 0.3023], ["As", 0.125, 0.625, 0.3023], ["As", 0.375, 0.875, 0.3023], ["As", 0.625, 0.125, 0.3023], ["As", 0.875, 0.375, 0.3023], ["As", 0.625, 0.625, 0.3023], ["As", 0.875, 0.875, 0.3023], ["Ga", 0.0, 0.0, 0.2591], ["Ga", 0.25, 0.25, 0.2591], ["Ga", 0.0, 0.5, 0.2591], ["Ga", 0.25, 0.75, 0.2591], ["Ga", 0.5, 0.0, 0.2591], ["Ga", 0.75, 0.25, 0.2591], ["Ga", 0.5, 0.5, 0.2591], ["Ga", 0.75, 0.75, 0.2591], ["As", 0.125, 0.375, 0.216], ["As", 0.375, 0.125, 0.216], ["As", 0.125, 0.875, 0.216], ["As", 0.375, 0.625, 0.216], ["As", 0.625, 0.375, 0.216], ["As", 0.875, 0.125, 0.216], ["As", 0.625, 0.875, 0.216], ["As", 0.875, 0.625, 0.216], ["Ga", 0.0, 0.25, 0.1728], ["Ga", 0.25, 0.0, 0.1728], ["Ga", 0.0, 0.75, 0.1728], ["Ga", 0.25, 0.5, 0.1728], ["Ga", 0.5, 0.25, 0.1728], ["Ga", 0.75, 0.0, 0.1728], ["Ga", 0.5, 0.75, 0.1728], ["Ga", 0.75, 0.5, 0.1728], ["As", 0.125, 0.125, 0.1296], ["As", 0.375, 0.375, 0.1296], ["As", 0.125, 0.625, 0.1296], ["As", 0.375, 0.875, 0.1296], ["As", 0.625, 0.125, 0.1296], ["As", 0.875, 0.375, 0.1296], ["As", 0.625, 0.625, 0.1296], ["As", 0.875, 0.875, 0.1296], ["Ga", 0.0023, 0.9979, 0.0857], ["Ga", 0.2543, 0.2507, 0.0854], ["Ga", 0.0017, 0.5041, 0.0859], ["Ga", 0.243, 0.7572, 0.0849], ["Ga", 0.4986, 0.9925, 0.0843], ["Ga", 0.7534, 0.2489, 0.0876], ["Ga", 0.5052, 0.4954, 0.0852], ["Ga", 0.7504, 0.7428, 0.0856], ["As", 0.1351, 0.3868, 0.0436], ["As", 0.3791, 0.1236, 0.0402], ["As", 0.1177, 0.8781, 0.0361], ["As", 0.3693, 0.6248, 0.0443], ["As", 0.6492, 0.3786, 0.0409], ["As", 0.878, 0.1263, 0.0451], ["As", 0.6226, 0.8575, 0.0394], ["As", 0.8732, 0.6194, 0.0402], ["Ga", 0.0093, 0.2558, 0.0055], ["Ga", 0.2181, 0.039, 0.9976], ["Ga", 0.9463, 0.7843, 0.9974], ["Ga", 0.2576, 0.5088, 0.9962], ["Ga", 0.5466, 0.2227, 0.0066], ["Ga", 0.7533, 0.9971, 0.0038], ["Ga", 0.5289, 0.6852, 0.0013], ["Ga", 0.8072, 0.4601, 0.9898], ["Al", 0.8213, 0.8394, 0.5072], ["O", 0.1748, 0.9984, 0.6257], ["Er", 0.4361, 0.6592, 0.7625], ["O", 0.2477, 0.428, 0.5262], ["O", 0.9195, 0.3488, 0.9708], ["O", 0.1279, 0.8792, 0.7492], ["Al", 0.2175, 0.2731, 0.5263], ["O", 0.267, 0.1385, 0.8777], ["Al", 0.3327, 0.7294, 0.5319], ["O", 0.3673, 0.914, 0.4577], ["O", 0.2382, 0.217, 0.4766], ["Al", 0.9723, 0.1706, 0.8105], ["Er", 0.0216, 0.7152, 0.7684], ["O", 0.3804, 0.4193, 0.4512], ["O", 0.6618, 0.787, 0.8279], ["O", 0.7798, 0.956, 0.5408], ["O", 0.9451, 0.6914, 0.9508], ["Al", 0.0042, 0.4614, 0.7038], ["O", 0.428, 0.7505, 0.8173], ["Al", 0.3222, 0.972, 0.6312], ["Er", 0.0694, 0.7794, 0.5683], ["Al", 0.7558, 0.3872, 0.6708], ["Al", 0.7483, 0.192, 0.8557], ["Al", 0.4954, 0.4353, 0.9444], ["Al", 0.7784, 0.9324, 0.5946], ["Al", 0.0325, 0.0185, 0.6106], ["Er", 0.9598, 0.9754, 0.8875], ["Al", 0.6971, 0.6701, 0.607], ["Er", 0.2059, 0.3063, 0.7488], ["O", 0.6012, 0.097, 0.4572], ["O", 0.7323, 0.6976, 0.6627], ["O", 0.928, 0.3875, 0.4669], ["Al", 0.6007, 0.0858, 0.786], ["O", 0.1568, 0.3289, 0.9165], ["O", 0.7013, 0.9719, 0.7663], ["Al", 0.336, 0.0105, 0.9001], ["O", 0.7545, 0.2304, 0.6808], ["O", 0.3073, 0.1554, 0.5448], ["O", 0.6788, 0.1996, 0.8092], ["Er", 0.9806, 0.3339, 0.5982], ["O", 0.1563, 0.4272, 0.6968], ["O", 0.7041, 0.2939, 0.4863], ["O", 0.5907, 0.2211, 0.5661], ["Al", 0.4628, 0.8728, 0.7005], ["O", 0.87, 0.8881, 0.4597], ["Al", 0.1816, 0.5116, 0.5692], ["O", 0.336, 0.2838, 0.8066], ["Al", 0.1655, 0.1719, 0.9248], ["O", 0.1294, 0.1677, 0.7985], ["Al", 0.3931, 0.9034, 0.8092], ["O", 0.863, 0.8199, 0.7635], ["O", 0.238, 0.0265, 0.9415], ["O", 0.2289, 0.8423, 0.531], ["O", 0.8696, 0.9993, 0.696], ["O", 0.338, 0.5165, 0.6564], ["O", 0.5572, 0.5969, 0.6118], ["O", 0.49, 0.5235, 0.5206], ["O", 0.8537, 0.6359, 0.6045], ["O", 0.6776, 0.1079, 0.8927], ["O", 0.0749, 0.2427, 0.5443], ["O", 0.806, 0.8777, 0.889], ["O", 0.9095, 0.4181, 0.664], ["Al", 0.175, 0.8322, 0.8557], ["Al", 0.0739, 0.6639, 0.9245], ["Al", 0.7097, 0.8103, 0.7792], ["O", 0.4665, 0.5068, 0.8047], ["O", 0.854, 0.9018, 0.9755], ["Er", 0.5775, 0.431, 0.5737], ["Al", 0.4394, 0.1614, 0.5723], ["O", 0.7769, 0.3242, 0.8824], ["Al", 0.5786, 0.1343, 0.9314], ["O", 0.3173, 0.8759, 0.6772], ["O", 0.0013, 0.3696, 0.7484], ["O", 0.8627, 0.1805, 0.5229], ["Al", 0.355, 0.5029, 0.4964], ["O", 0.2875, 0.1925, 0.7062], ["O", 0.2804, 0.015, 0.7971], ["O", 0.6404, 0.1013, 0.9808], ["O", 0.1326, 0.173, 0.9817], ["O", 0.8659, 0.4212, 0.5503], ["Al", 0.7054, 0.4553, 0.8936], ["O", 0.1596, 0.3947, 0.6049], ["Er", 0.777, 0.7039, 0.9119], ["Al", 0.8804, 0.5867, 0.5539], ["O", 0.5099, 0.1731, 0.7539], ["Al", 0.8456, 0.3307, 0.5067], ["O", 0.512, 0.0179, 0.5487], ["O", 0.6604, 0.8254, 0.5936], ["O", 0.3907, 0.8568, 0.7501], ["O", 0.9643, 0.0568, 0.7723], ["O", 0.3106, 0.6549, 0.4836], ["O", 0.7717, 0.5098, 0.9389], ["O", 0.5284, 0.2769, 0.9513], ["Al", 0.0005, 0.1141, 0.5252], ["Er", 0.6232, 0.9195, 0.8743], ["O", 0.0431, 0.9993, 0.5572], ["O", 0.5499, 0.4636, 0.8959], ["O", 0.5076, 0.0144, 0.6915], ["O", 0.4973, 0.7195, 0.6899], ["O", 0.3417, 0.4401, 0.9521], ["Er", 0.5311, 0.363, 0.7423], ["O", 0.0988, 0.7999, 0.9006], ["Er", 0.9331, 0.7244, 0.656], ["Al", 0.1376, 0.57, 0.8394], ["Al", 0.5239, 0.8757, 0.5692], ["O", 0.7355, 0.0576, 0.6229], ["O", 0.4063, 0.861, 0.6045], ["Er", 0.3119, 0.3262, 0.6451], ["O", 0.0466, 0.5751, 0.5572], ["O", 0.4795, 0.0245, 0.9163], ["O", 0.9923, 0.5709, 0.8104], ["Al", 0.8529, 0.974, 0.747], ["O", 0.7333, 0.5803, 0.8645], ["O", 0.2877, 0.6298, 0.571], ["Er", 0.2461, 0.0136, 0.5033], ["O", 0.0657, 0.0506, 0.4804], ["O", 0.6853, 0.3729, 0.624], ["Er", 0.9654, 0.3316, 0.9018], ["O", 0.7025, 0.5969, 0.5494], ["O", 0.8787, 0.1081, 0.8469], ["O", 0.1807, 0.5857, 0.9532], ["O", 0.4873, 0.758, 0.5345], ["O", 0.5948, 0.6064, 0.4549], ["Al", 0.2223, 0.4687, 0.9144], ["O", 0.6335, 0.6997, 0.7504], ["O", 0.9883, 0.6152, 0.7134], ["O", 0.073, 0.5407, 0.8891], ["O", 0.0177, 0.1481, 0.91], ["O", 0.3595, 0.4499, 0.7371], ["O", 0.4905, 0.2774, 0.6836], ["O", 0.9086, 0.7341, 0.5313], ["O", 0.4226, 0.3246, 0.5945], ["O", 0.3156, 0.8962, 0.8645], ["Al", 0.5951, 0.6476, 0.512], ["O", 0.6916, 0.7668, 0.4905], ["Al", 0.2705, 0.1532, 0.8244], ["O", 0.9216, 0.8958, 0.6146], ["Al", 0.0126, 0.426, 0.7969], ["Al", 0.335, 0.4339, 0.8208], ["O", 0.1782, 0.4536, 0.8015], ["O", 0.2543, 0.6711, 0.7268], ["O", 0.0967, 0.7233, 0.6282], ["Al", 0.4362, 0.1437, 0.7076], ["O", 0.5533, 0.5473, 0.9771], ["O", 0.0776, 0.9392, 0.8344], ["Er", 0.6041, 0.1982, 0.6354], ["Er", 0.5513, 0.6401, 0.8548], ["Al", 0.8386, 0.1092, 0.6614], ["O", 0.9723, 0.3168, 0.8308], ["O", 0.5155, 0.9961, 0.8196], ["Er", 0.6737, 0.112, 0.5213], ["Al", 0.6408, 0.6426, 0.6994], ["O", 0.6608, 0.4794, 0.7053], ["O", 0.9603, 0.1517, 0.6279], ["O", 0.2849, 0.5081, 0.866], ["Er", 0.3968, 0.6738, 0.6283], ["O", 0.4075, 0.1063, 0.623], ["Al", 0.1178, 0.9998, 0.7854], ["Al", 0.2508, 0.828, 0.723], ["O", 0.1682, 0.7131, 0.822], ["O", 0.593, 0.7539, 0.9076], ["Al", 0.2684, 0.5321, 0.7027]]}, "definitions": "The barrier for holes is the channel's valence edge less the insulator's, and that for electrons is the insulator's conduction edge less the channel's. By our own rule, the glass's valence edge passes over one filled level for every 20 anions, which in oxides usually puts it 0.2 to 0.7 eV under the highest, and with nitrogen can put it further. Its conduction edge passes over up to as many empty levels that are spread over fewer than ten atoms.", "run_times": ["r²SCAN and HSE06 on the channel's crystal in our DFT code (8 atoms): 46 s on 16 vCPUs (Intel Xeon).", "melt, quench and vibrations of the glass with PET-MAD, 6 runs (115 atoms): 2,223 to 2,359 s each on 4 vCPUs (AMD EPYC).", "r²SCAN relaxation of the glass in our DFT code, 6 runs (115 atoms): 125 to 364 s each on 16 vCPUs (AMD EPYC, Intel Xeon).", "levels of the glass in our DFT code, once with HSE06 and twice with dielectric-dependent PBE0, 6 runs (115 atoms): 325 to 509 s each on 16 vCPUs (AMD EPYC, Intel Xeon).", "melt and quench of the insulator on the channel with PET-MAD, 10 runs (250 atoms): 1,013 to 1,496 s each on 16 vCPUs (AMD EPYC, Intel Xeon).", "r²SCAN relaxation of the stack in our DFT code, 10 runs (250 atoms): 264 to 833 s each on 16 vCPUs (AMD EPYC, Intel Xeon)."]}